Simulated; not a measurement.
{"formula": "Sc12Co6Si", "space_group": "Im-3", "property": "magnetic ordering temperature, exchange couplings and magnons", "method": {"name": "r²SCAN linear response, with a classical Monte Carlo", "program": "The DFT code and UppASD 6.0.2"}, "notes": ["The spins are turned slightly, with all the electrons free to relax, and the energy is mapped on E = −Σ J e·e over pairs of unit vectors, so a positive J favours parallel spins.", "The Curie–Weiss temperature is much rougher than an ordering temperature, and can have the wrong sign where couplings compete.", "A coupling's neighbours are the number of such pairs that an atom of its first site has, on average.", "The remaining notes are on the crystal's structure and ground state.", "r²SCAN puts the magnetic metals Cr, Fe and Co too low in energy beside many of their compounds, so one that has been made can seem unstable, most of all where that element is among its competing phases.", "r²SCAN can give a metal moments that are too large, or that the real one lacks, and can choose the wrong order."], "caution": "Some of these results are doubtful; see the notes after them.", "values": {"curie_temperature_K": 175, "mean_field_temperature_K": 238, "curie_weiss_temperature_K": 238, "model_keeps_the_order": true, "magnon_bandwidth_meV": 284, "mean_spins_by_hirshfeld_partitioning_μB": {"Co": 0.63}, "chief_couplings": [{"pair": "Co–Co", "distance_Å": 2.13, "neighbours": 1, "J_meV": 23.8}, {"pair": "Co–Co", "distance_Å": 3.55, "neighbours": 4, "J_meV": 2.8}, {"pair": "Co–Co", "distance_Å": 5.62, "neighbours": 4, "J_meV": 2.9}, {"pair": "Co–Co", "distance_Å": 5.69, "neighbours": 8, "J_meV": 1.2}, {"pair": "Co–Co", "distance_Å": 6.71, "neighbours": 4, "J_meV": -1.1}, {"pair": "Co–Co", "distance_Å": 8.9, "neighbours": 2, "J_meV": 1.5}, {"pair": "Co–Co", "distance_Å": 8.9, "neighbours": 2, "J_meV": 0.9}, {"pair": "Co–Co", "distance_Å": 8.9, "neighbours": 2, "J_meV": 0.5}]}, "structure": {"cell": {"a": 8.899}, "sites": [["Sc", "24g", 0, 0.1965, 0.2933], ["Co", "12e", 0.1198, 0, 0.5], ["Si", "2a", 0, 0, 0]], "relaxed_in": "r²SCAN", "starting_structure": "a calculated one from the Alexandria database"}, "ground_state": {"method": "r²SCAN", "program": "dft", "energy_above_hull_meV_per_atom": 68, "magnetic_order": "ferrimagnetic"}, "notes_on_the_results": {"notes": ["In this calculation it is a metal. The moment on Sc (0.27 μB) counts as induced, and not as a spin. Induced moments are by Hirshfeld's partitioning. The spins of Co are given the atoms' own moments, by Hirshfeld's partitioning, since the DFT code's figure for the moment that turns with each is much smaller, or of the other sign. The magnons depend on that choice, and are rough.", "All of one atom's couplings add up to: Co +61.6 meV. The model fades them out between 12 and 24 Å, and each sum is of the faded ones, though the chief couplings are given whole.", "In the model this order is stable against every small turn, so no spiral, canting or other order lies lower.", "Moments this small change their size as they turn, which the model leaves out, so the temperatures may be wrong by a factor of two or more.", "The magnons are from linear spin-wave theory without anisotropy, and the stiffness D of ħω = Dq² is 5850 meV Å². That is an exchange stiffness A of 3.5 pJ/m. The stiffness is for the crystal's own net moment, which is 0.14 times the sum of the model's spins. With the two so far apart, neither stiffness is given as a value. The higher magnons would be broadened by the electrons' spin flips. The model holds these small moments at a fixed size, so its magnons may be far off.", "The response is on a k-mesh of 256 points, with a smearing of 0.1 eV.", "A metal's distant couplings converge slowly. In our test on 142 metals of up to 16 atoms, by the force theorem, a k-mesh 1.5 times as fine, with the couplings faded out by 36 Å, changed the mean-field temperature by a median 1%. It changed those stiffnesses and magnon speeds that we would give as values by a median 3%, and one in ten by over 14%, and it reversed the order's stability against small turns in 9 of the metals."]}, "run_times": {"this_property": ["r²SCAN single point (19 atoms, 4×4×4 k-mesh, spin-polarised, light settings): 22 s on 4 vCPUs (Intel Xeon).", "r²SCAN single point with exchange couplings (19 atoms, 256 k-points, spin-polarised): 17 min on 16 vCPUs (Intel Xeon).", "UppASD, classical Heisenberg Monte Carlo temperature scan with the model's ground state and spin waves (6 spins and 2,991 couplings per cell, supercells of some thousands of spins): 7.0 min on 2 vCPUs (AMD EPYC).", "Together these used 4.7 vCPU-hours."]}}